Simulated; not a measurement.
{"formula": "BaAuZn2Sn", "space_group": "I4mm", "property": "orbital make-up of the electronic states", "method": {"name": "r²SCAN, with Löwdin's projections of the states", "program": "our DFT code", "known_error": "In our tests on 61 crystals, our DFT code and VASP agreed within 0.05 eV on a centre and 1 point on a share nine times in ten, but another choice of orbitals often changes a share by 10 to 60% of itself, and typically moves a centre by 0.1 eV, or by 0.3 for an early metal's d and 0.7 for a metal's p."}, "notes": ["Our DFT code projects the states on free atoms' orbitals, made orthogonal by Löwdin's method, and our own script averages over energy, so counts and shares are approximate.", "A shell's centre is the mean energy of the middle 80% of its filled states, over all its element's atoms, and its marks are the means around their 10% and 90% points. Its count includes its share of the bonds, so a formally empty shell has one too.", "In our tests against measurement (in arXiv:1505.05245 and arXiv:2007.11150), r²SCAN put the d states of Zn and Cd 1.6 to 3.2 eV too high.", "Energies are from the Fermi level, and states are counted down to −12 eV, or −17 for Ba 5p, Zn 3d, Sn 5s and Sn 5p. A shell may have gaps between its marks, so its centre is a mean and needn't be a level. Weight in a distant band can pull a mark far out, and the centre too.", "Densities of states are of both spins, and are converged to about 5%, except beside narrow peaks and in dips. Those at the Fermi level are averaged over about 0.1 eV, so beside a steep edge they take in its tail.", "The rest of the states lies in shells that aren't named, such as most elements' outer s, or in no orbital, as between the atoms. Most metals' empty p shells aren't projected on, so their neighbours' counts and shares take in part of that weight.", "The empty d shell of Ba is projected on for the shares, and not for the counts.", "The d shell of Ba is wide enough to take in part of the neighbours' states, so its weight at the Fermi level can be too high.", "These states are calculated without spin–orbit coupling, which would split Au 5d, Ba 5p and Sn 5p."], "values": {"filled_shells": {"Ba 5p": {"electrons_per_atom": 6.0, "centre_eV": -13.62, "lower_mark_eV": -13.7, "upper_mark_eV": -13.2}, "Au 5d": {"electrons_per_atom": 9.8, "centre_eV": -4.67, "lower_mark_eV": -5.8, "upper_mark_eV": -3.8}, "Zn 3d": {"electrons_per_atom": 10.0, "centre_eV": -7.4, "lower_mark_eV": -7.6, "upper_mark_eV": -7.1}, "Sn 5s": {"electrons_per_atom": 1.7, "centre_eV": -7.31, "lower_mark_eV": -8.9, "upper_mark_eV": -2.8}, "Sn 5p": {"electrons_per_atom": 3.9, "centre_eV": -2.31, "lower_mark_eV": -6.0, "upper_mark_eV": -0.5}}, "states_at_the_fermi_level_per_eV_per_atom": 0.36, "mean_states_per_eV_per_atom_in_ranges_from_the_fermi_level": {"−1.5 to 0 eV": 0.45, "−0.3 to 0 eV": 0.38, "0 to 0.3 eV": 0.37, "0 to 1.5 eV": 0.35}, "shares_at_the_fermi_level_percent": {"Ba 5d": 33, "Sn 5p": 23, "Au 5d": 3, "Sn 5s": 2, "Zn 3d": 1, "the rest": 38}, "states_at_the_fermi_level_per_eV_per_atom_of_its_element": {"Ba 5d": 0.6, "Au 5d": 0.063, "Zn 3d": 0.006, "Sn 5s": 0.033, "Sn 5p": 0.42}}, "structure": {"cell": {"a": 4.633, "c": 11.234}, "sites": [["Ba", "2a", 0, 0, 0], ["Au", "2a", 0, 0, 0.3713], ["Zn", "4b", 0, 0.5, 0.257], ["Sn", "2a", 0, 0, 0.6242]], "relaxed_in": "r²SCAN", "starting_structure": "a calculated one from the Open Quantum Materials Database"}, "ground_state": {"method": "r²SCAN", "program": "our DFT code", "energy_above_hull_meV_per_atom": 29, "magnetic_order": "none"}, "notes_on_the_results": {"notes": ["Within 1.5 eV of the Fermi level the density of states, per eV and atom and averaged over about 0.1 eV, is highest (0.56) at −1.30 eV. It stays above half of that from −2.33 to +1.28 eV, which reaches beyond those 1.5 eV. Within 1.5 eV of the Fermi level it is lowest (0.25) at the upper end of that range."]}, "run_times": {"this_property": ["Our DFT code, r²SCAN single point with density of states, 2 runs (5 atoms, 8×8×8 k-mesh, 15×15×15 k-mesh for the density of states): 59 s each on 4 vCPUs (AMD EPYC).", "Of these, the runs added for the analysis of the shells (methods run: r²SCAN) used 3.9 vCPU-minutes.", "Of these, the runs added for the analysis of the Fermi level (methods run: r²SCAN) used 3.9 vCPU-minutes.", "A calculation may also rest on runs that weren't added for it."]}}